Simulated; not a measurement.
{"formula": "La6Pt5Au", "space_group": "C2/m", "property": "optical response and colour of a metal", "method": {"name": "r²SCAN", "program": "dft", "known_error": "In our tests on 21 metals, its reflectance near 633 nm missed the measured one by 4 percentage points in the median, but by 19 to 28 in copper, TiN and AuAl₂, and in an earlier test by 38 in VN."}, "notes": ["The spectrum is that of independent particles, without local fields or spin–orbit coupling. The free electrons' damping isn't calculated, but taken as 0.1 eV. The transitions between bands are smeared by 0.1 eV, and their lifetimes, which would smooth peaks and dips, are left out.", "A reflectance is a flat surface's at normal incidence, and the colour is that of its mirror reflection in daylight. They and ε are means over polarisations. The film is free-standing and has that mean ε, and the sunlight is AM1.5G. The sphere is far smaller than the wavelength, and a value for a range is a mean over photon energy. The dip is the lowest clear local minimum from 390 to 750 nm, and its place is only rough.", "r²SCAN misplaces the f levels of La, so the transitions from or to them are unreliable.", "The lowest plasmon is taken as the first energy at which ε₁ rises through zero with an ε₂ under 2, or under 5 if that zero is sharp. The strongest peak of energy loss can lie far higher."], "values": {"unscreened_plasma_energy_of_free_electrons_eV": 4.44, "least_unscreened_plasma_energy_over_polarisations_eV": 4.39, "polarisation_of_plasmon_and_onset": "none, as they are those of the mean ε", "lowest_plasmon_eV": 2.52, "interband_onset_eV": null, "width_of_clear_window_above_plasmon_eV": 0.0, "reflectance_percent": {"450 nm": 22, "550 nm": 88, "633 nm": 78, "650 nm": 76}, "permittivity_at_633_nm": {"ε1": -23, "ε2": 20}, "dip_in_reflectance": {"wavelength_nm": 480, "reflectance_percent": 9}, "interband_ε2": {"0.5 eV": 8.0, "0.75 eV": 4.6, "1 eV": 11, "1.25 eV": 25, "1.5 eV": 36, "2 eV": 16, "3 eV": 8.1, "5 eV": 5.8}, "plasmonic_quality_−ε1/ε2_at_633_nm": 1.1, "colour_CIELAB": {"L*": 91, "a*": -16, "b*": 62, "C*": 64}, "sunlight_absorbed_by_an_opaque_piece_percent": 40, "daylight_through_a_10_nm_film_percent": 53, "width_of_hyperbolic_range_eV": 0.0, "absorption_of_a_small_sphere_in_water_um2_per_um3": {"400 to 700 nm": 23, "700 to 1350 nm": 4.0}, "mean_interband_ε2_from_800_to_2500_nm": 16}, "structure": {"cell": {"a": 7.409, "b": 12.826, "c": 7.383, "beta": 109.55}, "sites": [["La", "4i", 0.2383, 0, 0.7531], ["La", "8j", 0.2414, 0.1726, 0.2432], ["Pt", "2a", 0, 0, 0], ["Pt", "4g", 0, 0.3376, 0], ["Pt", "4h", 0, 0.1674, 0.5], ["Au", "2d", 0, 0.5, 0.5]], "relaxed_in": "r²SCAN", "starting_structure": "a calculated one from the Alexandria database"}, "ground_state": {"method": "r²SCAN", "program": "dft", "energy_above_hull_meV_per_atom": 27, "magnetic_order": "none"}, "notes_on_the_results": {"notes": ["The free electrons' plasma energy is 4.44 eV (4.5 along b, 4.5 at 42° from c and 4.4 at 23° from a). The mean ε₁ first rises through zero at 0.90 eV, but with an ε₂ of 9.8 that is too damped to count as a plasmon. The lowest zero that is sharp, or has little loss, is the plasmon at 2.52 eV.", "Up to 8 eV, the mean ε₂ of the transitions between bands has local peaks of 41 at 1.6 eV, 15 at 4.0 eV, 6.2 at 5.6 eV and 4.6 at 7.3 eV. It is already over 1 at 0.3 eV, the lowest energy that is looked at, so no onset is given. It is over 1 at the plasmon, so no clear window, in which it would stay under 1, opens there.", "Between 0.5 and 5 eV, a small sphere of it in water absorbs with its most prominent peak at 2.41 eV, where its cross-section for each volume is 256 μm² per μm³ and ε is −3.6 + 0.95i. The sphere's plasmon needs ε₁ near −3.5 and a small ε₂."]}, "run_times": {"this_property": ["r²SCAN single point with independent-particle optics (12 atoms, 192 k-points, 278 bands, k·p interpolation between the k-points): 2.5 min on 16 vCPUs (AMD EPYC)."]}}